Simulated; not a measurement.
{"formula": "NbFeP", "space_group": "Pnma", "property": "vacancy", "of": {"defect": "P vacancy", "charge": 0}, "method": {"name": "r²SCAN supercell, relaxed in a fixed cell", "program": "dft", "known_error": "In 25 pure metals the vacancy's energy was 0.3 eV from the measured one on average and up to 1.1 eV off; no alloy or metallic compound was checked, and of magnetic compounds only two oxides, whose O vacancies were 0.3 and 0.9 eV too high."}, "structure": {"cell": {"a": 6.12, "b": 3.577, "c": 6.892}, "sites": [["Nb", "4c", 0.0201, 0.25, 0.1774], ["Fe", "4c", 0.1407, 0.25, 0.5628], ["P", "4c", 0.2792, 0.25, 0.8828]], "relaxed_in": "r²SCAN", "starting_structure": "a calculated one from the Materials Project"}, "values": {"formation_energy_with_its_atom_put_in_its_element_eV": null, "element_as": null, "change_of_net_moment_muB": null}, "ground_state": {"method": "r²SCAN", "program": "dft", "energy_above_hull_meV_per_atom": 0, "magnetic_order": "none"}, "notes_on_the_results": {"notes": ["Its energy isn't settled. It changes the moments of atoms over 5.0 Å away by up to 0.5 μB, so either its own holes or electrons have settled far from it, or the whole supercell has turned magnetic. In a supercell of 72 atoms that repeats every 9.9 Å, the calculation gave 4.46 eV for the vacancy, against black P (space group Cmce; measured enthalpies usually start from red P or else from white P, which lies higher). The cell's net moment changed by 3.88 μB. A lone vacancy's energy in this crystal may be very different, so nothing here counts as a value. A learned potential (PET-OMat) gave DFT its first guess."]}, "run_times": {"this_property": ["The learned potential PET-OMat, relaxations of a supercell with a vacancy (71 atoms, 1 defect position): 32 s on 16 vCPUs (AMD EPYC).", "r²SCAN relaxation in a fixed cell, 3 runs (18 k-points): from 71 s (72 atoms, 5 steps) to 5.8 min (71 atoms, spin-polarised, 6 steps) on 16 vCPUs (AMD EPYC), summing to 8.2 min.", "r²SCAN single point, 5 runs: from 13 s (12 atoms, 960 k-points) to 19 min (71 atoms, 160 k-points, spin-polarised) on 16 vCPUs (AMD EPYC), summing to 33 min.", "r²SCAN single point (12 atoms, 108 k-points): 20 s on 4 vCPUs (AMD EPYC).", "Together these used 11 vCPU-hours.", "Its runs, timed or not, include those on the perfect crystal, but not any shared ones behind its element's energy."]}}